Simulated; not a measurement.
{"formula": "YNbNi10", "space_group": "Pmmm", "property": "plasma frequency and Fermi velocity", "method": {"name": "r²SCAN", "program": "The DFT code and BoltzTraP2 26.3.1", "known_error": "In our tests on 28 metals, its plasma frequencies missed the measured ones by 13% in the median and were mostly too high, most of all in the magnets Fe and FeSn, at 1.7 and 2.6 times the measured."}, "notes": ["BoltzTraP2 interpolated the bands from 1573 irreducible k-points. The sums over the Fermi surface are at 300 K, without spin–orbit coupling. The plasma frequency is Drude's, unscreened. All electrons are taken to have one mean free path λ, which isn't calculated. Correlations that make electrons heavier are left out.", "These are the figures of the magnetic order that is given, and can change much with that order.", "The remaining notes are on the crystal's structure and ground state.", "r²SCAN can give a metal moments that are too large, or that the real one lacks, and can choose the wrong order."], "structure": {"cell": {"a": 3.921, "b": 4.714, "c": 8.191}, "sites": [["Y", "1a", 0, 0, 0], ["Nb", "1g", 0, 0.5, 0.5], ["Ni", "1d", 0.5, 0, 0.5], ["Ni", "1f", 0.5, 0.5, 0], ["Ni", "2q", 0, 0, 0.3432], ["Ni", "2r", 0, 0.5, 0.1813], ["Ni", "4v", 0.5, 0.2554, 0.2597]], "relaxed_in": "r²SCAN", "starting_structure": "a calculated one from the Alexandria database"}, "values": {"plasma_frequency_eV": 3.32, "rms_fermi_velocity_1e5_m_per_s": 2.61, "resistivity_times_mean_free_path_1e-16_ohm_m2": 13.0, "lowest_plasma_frequency_eV": 2.67, "highest_plasma_frequency_eV": 3.93, "resistivity_times_mean_free_path_along_best_axis_1e-16_ohm_m2": 9.35, "resistivity_times_mean_free_path_along_worst_axis_1e-16_ohm_m2": 19.3, "spin_polarisation_of_current_percent": 1}, "ground_state": {"method": "r²SCAN", "program": "dft", "energy_above_hull_meV_per_atom": 88, "magnetic_order": "ferromagnetic"}, "notes_on_the_results": {"notes": ["The plasma frequency is 3.93 eV along a, 3.25 along b and 2.67 along c, with a root mean square of 3.32.", "The resistivity times λ is 9.35 × 10⁻¹⁶ Ω m² along a, 13.8 along b and 19.3 along c, with a harmonic mean of 13.0.", "The mean plasma frequency is 2.36 eV for the majority spin and 2.34 eV for the minority spin, which add in squares. In these sums the two spins have 0.20 and 0.58 states per eV and atom, with root-mean-square velocities of 3.63 and 2.14 × 10⁵ m/s. With one relaxation time, the current's spin polarisation is 1%, in favour of the majority spin."]}, "run_times": {"this_property": ["r²SCAN single point with band energies, 12 runs (12 atoms, 576 k-points, spin-polarised): from 42 s to 2.2 min (both of those: bands at 320 k-points) on 16 vCPUs (Intel Xeon), summing to 12 min.", "BoltzTraP2, band interpolation and Boltzmann transport, 4 runs (12 atoms, 25 bands): from 8 s (240 irreducible k-points) to 29 s (1,573 irreducible k-points) on 4 vCPUs (Intel Xeon), summing to 61 s.", "Together these used 3.4 vCPU-hours."]}}